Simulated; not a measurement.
{"formula": "Cs2Tm2HfS6", "space_group": "C2/m", "property": "band gap", "method": {"name": "HSE06, without phonons or spin–orbit coupling, but for the values that name the coupling", "program": "our DFT code", "known_error": "In our tests on six semiconductors with 4f electrons in the core, HSE06's gap was narrower than the measured one, mostly an edge of absorption, by 0.35 eV on average and by up to 0.6."}, "notes": ["Real 4f levels can lie within the gap, and absorb light below it.", "Coordinates of k are in the reciprocal axes of the conventional cell.", "The remaining notes are on the crystal's structure and ground state.", "Tm is calculated as trivalent, with its 4f electrons held in the core, so their moment and levels are left out. Its PAW file is pslibrary's, regenerated with an added f projector that was set by agreement with VASP.", "Tm's empty 4f level may really lie below the conduction band, and narrow the gap.", "The ground state's values with spin–orbit coupling are our DFT code's without it, plus the changes that VASP finds in r²SCAN, since our DFT code can't add it with our PAW files that hold 4f electrons in the core."], "structure": {"cell": {"a": 6.692, "b": 11.55, "c": 8.475, "beta": 105.78}, "sites": [["Cs", "4g", 0, 0.1691, 0], ["Tm", "4h", 0, 0.3332, 0.5], ["Hf", "2c", 0, 0, 0.5], ["S", "4i", 0.2582, 0, 0.3245], ["S", "8j", 0.2208, 0.159, 0.6767]], "relaxed_in": "r²SCAN+rVV10", "starting_structure": "a calculated one from the Alexandria database"}, "values": {"band_gap_eV": 2.9, "gap_type": "indirect", "valence_top_at": "Γ", "conduction_bottom_at": "zone-boundary point k = (0, 1, 0)", "least_direct_gap_eV": 3.29, "least_direct_gap_at": "zone-boundary point k = (0, 1, 0)", "band_gap_with_spin_orbit_eV": 2.83, "least_direct_gap_with_spin_orbit_eV": 3.27}, "ground_state": {"method": "r²SCAN+rVV10", "program": "our DFT code", "energy_above_hull_meV_per_atom": 0, "band_gap_eV": 2.32, "band_gap_with_spin_orbit_eV": 2.25, "magnetic_order_without_4f_moments": "none"}, "notes_on_the_results": {"notes": ["The gap with spin–orbit coupling is HSE06's, less the 0.07 eV that the coupling takes from the gap in VASP's r²SCAN on this structure. That is only an estimate. The least direct gap with it is estimated in the same way. The coupling can't be added in our DFT code, since our PAW files with 4f electrons in the core are only scalar-relativistic."]}, "run_times": {"this_property": ["Our DFT code, HSE06 single point with band energies (11 atoms, 30 k-points, bands at 4 k-points): 4.3 min on 16 vCPUs (Intel Xeon)."]}}